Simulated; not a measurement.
{"material": "amorphous Zr₀.₈Ba₀.₂O₁.₈ on GaN", "family": "amorphous insulators on GaN and silicon carbide", "design": {"channel": "GaN", "host": "Zr", "guest": "Ba", "share": 0.2, "nitrogen": 0}, "what": "one cell of amorphous Zr₀.₈Ba₀.₂O₁.₈", "formula": "Ba7Zr28O63", "method": "Quenched from the melt with the learned potential PET-MAD, which also gave the vibrations, and relaxed with its cell in r²SCAN (our DFT code). The gap with vibrations is from one snapshot, so its difference from the gap at rest is noisy. A gap is at Γ. It passes over one filled level for every 20 anions, and up to as many empty ones that are spread over fewer than ten atoms. The optical permittivity is from r²SCAN in VASP.", "check_against_measurements": {"summary": "Barriers for holes were compared with 18 photoemission values from three groups, mostly of simple oxides on GaN. A change of insulator within one group's values was 0.63 eV off, against 1.03 eV for predicting no change, but among the metal oxides alone it was hardly better than predicting no change. Barriers for electrons failed the same check (1.6 eV off, no better than no change), and oxynitrides, the interface's own dipole and the other properties are unchecked.", "properties": {"barrier for holes": {"bar": "missed, with an error in a change of 0.63 eV, where 0.5 was allowed and predicting no change gives 1.03", "least_change_taken_as_resolved": "0.65 eV"}}, "failed": {"barrier for electrons": "an error in a change of 1.63 eV, against a bar of 0.50 and 1.60 for predicting no change"}}, "known_limit": "Against 12 measured cases on GaN and SiC, ten of this method's conduction edges were within about 0.8 eV, as often high as low. MgO's was about 3 eV too low, and that of an oxide of Al and Ti 1.5 eV too high. So a change in the barrier for electrons between insulators was no better than predicting none.", "caveats": ["By our own rule, a cell is partly crystallised if its cations' strongest Bragg peak is over half a perfect crystal's. Glassy ones have 0.15 to 0.4 of it, and some lie between.", "The hybrid's gaps of these glasses can miss those of real films by about 2 eV either way. Silica's is 9.9 eV against a measured 8.9 (Afanas'ev and Stesmans, 2000), and MgO's barriers on GaN are 2.3 eV for holes and 0.1 for electrons, against a measured 1.2 and 2.8 (Supardan and colleagues, 2019)."], "quench_ps": 13.8, "partly_crystallised": false, "density_g_cm3": 4.933, "optical_permittivity_zz": 3.771, "gap_ev": {"r2scan": 4.327, "hse06": 5.359, "dielectric_dependent_pbe0": 6.26, "dielectric_dependent_pbe0_with_vibrations": 6.038}, "cations": {"Ba": {"anions_around": 6.143, "median_bond_angstrom": 2.722}, "Zr": {"anions_around": 6.143, "median_bond_angstrom": 2.116}}, "largest_force_left_ev_angstrom": 0.034, "structure_from_learned_potential": {"lattice_angstrom": [[11.478, 0.0, 0.0], [0.0, 11.478, 0.0], [0.0, 0.0, 11.478]], "sites_fractional": [["Ba", 0.199, 0.9138, 0.7188], ["O", 0.2244, 0.9381, 0.1962], ["O", 0.1511, 0.1655, 0.6743], ["O", 0.5831, 0.7282, 0.0051], ["Zr", 0.318, 0.1864, 0.6742], ["Zr", 0.3729, 0.4555, 0.8926], ["Zr", 0.5859, 0.5788, 0.7146], ["Zr", 0.7333, 0.1682, 0.555], ["O", 0.5106, 0.5574, 0.2481], ["O", 0.2453, 0.5075, 0.7912], ["O", 0.37, 0.5833, 0.0284], ["Zr", 0.481, 0.8651, 0.64], ["O", 0.3134, 0.4227, 0.2634], ["O", 0.0713, 0.7165, 0.3989], ["O", 0.8192, 0.8045, 0.899], ["Zr", 0.006, 0.2384, 0.7506], ["Zr", 0.1832, 0.8446, 0.0464], ["O", 0.1262, 0.9976, 0.9603], ["Ba", 0.0542, 0.6155, 0.8433], ["Zr", 0.2137, 0.8079, 0.3409], ["O", 0.3436, 0.7725, 0.6057], ["O", 0.1369, 0.6583, 0.6393], ["O", 0.3837, 0.1143, 0.0786], ["O", 0.0674, 0.4313, 0.384], ["Zr", 0.5712, 0.296, 0.7479], ["Ba", 0.7481, 0.4642, 0.9791], ["O", 0.56, 0.9426, 0.5032], ["O", 0.4686, 0.5448, 0.5862], ["Zr", 0.2471, 0.352, 0.412], ["Ba", 0.7196, 0.1525, 0.1925], ["Ba", 0.5806, 0.4225, 0.4114], ["O", 0.0149, 0.8041, 0.0311], ["O", 0.3958, 0.3232, 0.7581], ["O", 0.7546, 0.5898, 0.1611], ["Zr", 0.8347, 0.4417, 0.6584], ["Zr", 0.3111, 0.5988, 0.6459], ["O", 0.647, 0.9845, 0.8569], ["Zr", 0.3487, 0.6035, 0.2186], ["O", 0.3108, 0.6726, 0.3757], ["O", 0.9177, 0.3964, 0.8063], ["Zr", 0.4705, 0.0928, 0.4509], ["O", 0.5608, 0.007, 0.2933], ["O", 0.6231, 0.1867, 0.4173], ["O", 0.9121, 0.1576, 0.3347], ["O", 0.4429, 0.8864, 0.8124], ["Zr", 0.6197, 0.6862, 0.197], ["Zr", 0.9708, 0.2938, 0.4483], ["O", 0.5546, 0.4532, 0.855], ["O", 0.6508, 0.422, 0.6405], ["O", 0.7775, 0.2514, 0.0031], ["O", 0.9062, 0.5753, 0.5623], ["O", 0.1073, 0.2556, 0.8901], ["Zr", 0.0699, 0.5749, 0.5016], ["O", 0.9311, 0.1499, 0.5653], ["Zr", 0.9534, 0.9277, 0.9132], ["Zr", 0.9433, 0.0218, 0.4323], ["O", 0.3466, 0.9721, 0.3612], ["O", 0.1951, 0.7177, 0.1834], ["O", 0.1096, 0.9633, 0.4029], ["O", 0.7083, 0.8453, 0.1773], ["O", 0.7631, 0.5772, 0.7555], ["O", 0.8197, 0.0093, 0.0121], ["O", 0.4392, 0.7745, 0.1962], ["O", 0.235, 0.4833, 0.5269], ["O", 0.3576, 0.1904, 0.3164], ["Zr", 0.4285, 0.9502, 0.1837], ["O", 0.3639, 0.898, 0.0156], ["Zr", 0.6951, 0.8744, 0.9967], ["Ba", 0.9239, 0.7214, 0.2192], ["O", 0.3737, 0.032, 0.6032], ["Zr", 0.7582, 0.1336, 0.8872], ["O", 0.6066, 0.7486, 0.6659], ["Zr", 0.2113, 0.1591, 0.9832], ["O", 0.9235, 0.0928, 0.8203], ["O", 0.005, 0.3638, 0.6074], ["O", 0.8009, 0.332, 0.4923], ["Zr", 0.2078, 0.0886, 0.3017], ["O", 0.5727, 0.1913, 0.8877], ["O", 0.1746, 0.1787, 0.1568], ["Zr", 0.4149, 0.7403, 0.9387], ["O", 0.4303, 0.6334, 0.7965], ["O", 0.5535, 0.309, 0.1802], ["O", 0.3218, 0.3294, 0.0034], ["O", 0.1364, 0.2122, 0.4137], ["O", 0.3633, 0.2646, 0.5179], ["O", 0.7763, 0.9968, 0.514], ["O", 0.5649, 0.9894, 0.0654], ["Ba", 0.825, 0.7794, 0.661], ["O", 0.5576, 0.1693, 0.6255], ["O", 0.3253, 0.1069, 0.8449], ["Zr", 0.3949, 0.2784, 0.1605], ["O", 0.8625, 0.9016, 0.3379], ["O", 0.0031, 0.8521, 0.7681], ["Zr", 0.4774, 0.0368, 0.918], ["O", 0.6585, 0.7321, 0.3699], ["O", 0.7563, 0.2352, 0.7264], ["Zr", 0.6845, 0.8982, 0.3695], ["O", 0.2328, 0.7492, 0.9081]]}, "structure_after_r2scan": {"lattice_angstrom": [[11.76, 0.067, 0.154], [0.067, 11.23, 0.057], [0.154, 0.057, 11.532]], "sites_fractional": [["Ba", 0.1975, 0.9166, 0.7236], ["O", 0.2295, 0.9373, 0.1953], ["O", 0.1562, 0.1727, 0.6798], ["O", 0.5876, 0.7248, 0.0018], ["Zr", 0.3206, 0.1896, 0.6753], ["Zr", 0.3754, 0.4566, 0.89], ["Zr", 0.5817, 0.5798, 0.7083], ["Zr", 0.7313, 0.1693, 0.5505], ["O", 0.5111, 0.5524, 0.2433], ["O", 0.2478, 0.5081, 0.7934], ["O", 0.3757, 0.5823, 0.0278], ["Zr", 0.4768, 0.866, 0.6376], ["O", 0.3108, 0.4252, 0.2616], ["O", 0.0722, 0.7099, 0.3989], ["O", 0.8292, 0.796, 0.9145], ["Zr", 0.0119, 0.2442, 0.7593], ["Zr", 0.1875, 0.8447, 0.0465], ["O", 0.1268, 0.0003, 0.962], ["Ba", 0.0584, 0.6172, 0.8488], ["Zr", 0.2096, 0.8047, 0.3386], ["O", 0.3413, 0.7739, 0.6103], ["O", 0.1376, 0.6593, 0.6423], ["O", 0.3847, 0.1139, 0.0783], ["O", 0.0692, 0.431, 0.3884], ["Zr", 0.5724, 0.2954, 0.7446], ["Ba", 0.7429, 0.4756, 0.9707], ["O", 0.5553, 0.9412, 0.4982], ["O", 0.4656, 0.5432, 0.5854], ["Zr", 0.2458, 0.3516, 0.4113], ["Ba", 0.719, 0.1559, 0.1904], ["Ba", 0.5762, 0.425, 0.4131], ["O", 0.0222, 0.8031, 0.0391], ["O", 0.4002, 0.3247, 0.7555], ["O", 0.7546, 0.5866, 0.1614], ["Zr", 0.8324, 0.4423, 0.6579], ["Zr", 0.3091, 0.5968, 0.6452], ["O", 0.6563, 0.9796, 0.8571], ["Zr", 0.3525, 0.6038, 0.2165], ["O", 0.3136, 0.6742, 0.374], ["O", 0.9131, 0.3989, 0.8064], ["Zr", 0.4696, 0.0954, 0.4476], ["O", 0.5559, 0.0089, 0.2912], ["O", 0.6237, 0.1882, 0.415], ["O", 0.9148, 0.1578, 0.3306], ["O", 0.4523, 0.8878, 0.8121], ["Zr", 0.6193, 0.6824, 0.1963], ["Zr", 0.9724, 0.2891, 0.4494], ["O", 0.5538, 0.4523, 0.8508], ["O", 0.6515, 0.4231, 0.6341], ["O", 0.767, 0.2556, 0.9972], ["O", 0.9068, 0.5818, 0.5704], ["O", 0.1072, 0.2639, 0.8971], ["Zr", 0.0688, 0.5723, 0.5101], ["O", 0.9294, 0.1404, 0.5586], ["Zr", 0.9573, 0.9293, 0.9244], ["Zr", 0.9374, 0.0155, 0.4258], ["O", 0.3434, 0.9718, 0.3611], ["O", 0.2008, 0.7135, 0.1822], ["O", 0.1031, 0.9606, 0.3945], ["O", 0.7047, 0.8462, 0.1791], ["O", 0.7534, 0.5776, 0.7538], ["O", 0.8183, 0.0112, 0.0136], ["O", 0.4439, 0.7724, 0.19], ["O", 0.2334, 0.4811, 0.5293], ["O", 0.3539, 0.1932, 0.3153], ["Zr", 0.428, 0.9513, 0.1834], ["O", 0.3652, 0.8977, 0.015], ["Zr", 0.6983, 0.8724, 0.9989], ["Ba", 0.9217, 0.7117, 0.2241], ["O", 0.3758, 0.0327, 0.6043], ["Zr", 0.758, 0.1345, 0.8841], ["O", 0.6058, 0.7504, 0.6574], ["Zr", 0.2141, 0.1651, 0.985], ["O", 0.9264, 0.0992, 0.825], ["O", 0.0018, 0.3625, 0.6083], ["O", 0.8052, 0.3335, 0.4912], ["Zr", 0.208, 0.0877, 0.3025], ["O", 0.5727, 0.1888, 0.8841], ["O", 0.1779, 0.1811, 0.1575], ["Zr", 0.4209, 0.741, 0.9394], ["O", 0.4296, 0.634, 0.7957], ["O", 0.5483, 0.3057, 0.1787], ["O", 0.3209, 0.3297, 0.0022], ["O", 0.1384, 0.2104, 0.4174], ["O", 0.3647, 0.2641, 0.5159], ["O", 0.7697, 0.995, 0.5102], ["O", 0.563, 0.9859, 0.0628], ["Ba", 0.8186, 0.7895, 0.6793], ["O", 0.5584, 0.1692, 0.6218], ["O", 0.3277, 0.1082, 0.8468], ["Zr", 0.3939, 0.2801, 0.1595], ["O", 0.8552, 0.8936, 0.3371], ["O", 0.0044, 0.854, 0.7785], ["Zr", 0.4792, 0.0367, 0.9181], ["O", 0.6512, 0.7254, 0.3678], ["O", 0.7521, 0.2342, 0.7226], ["Zr", 0.6791, 0.8948, 0.3669], ["O", 0.2392, 0.7506, 0.9084]]}, "run_times": ["r²SCAN and HSE06 on the channel's crystal in our DFT code (4 atoms): 11 s on 16 vCPUs (Intel Xeon).", "melt, quench and vibrations of the glass with PET-MAD, 6 runs (98 atoms): 1,676 to 2,927 s each on 4 vCPUs (AMD EPYC).", "r²SCAN relaxation of the glass in our DFT code, 6 runs (98 atoms): 143 to 767 s each on 16 vCPUs (AMD EPYC, Intel Xeon).", "levels of the glass in our DFT code, once with HSE06 and twice with dielectric-dependent PBE0, 6 runs (98 atoms): 213 to 556 s each on 16 vCPUs (AMD EPYC, Intel Xeon).", "melt and quench of the insulator on the channel with PET-MAD, 10 runs (275 atoms): 570 to 2,862 s each on 16 vCPUs (AMD EPYC, Intel Xeon).", "r²SCAN relaxation of the stack in our DFT code, 10 runs (365 atoms): 287 to 977 s each on 16 vCPUs (AMD EPYC, Intel Xeon)."]}